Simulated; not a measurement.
{"formula": "YTaO4", "space_group": "P2/c", "property": "electronic permittivity and Born charges", "method": {"name": "HSE06 perturbation theory, with the ions held, on the structure from r²SCAN", "program": "dft", "known_error": "In our tests of HSE06 on 19 crystals without moments, the electronic permittivity was typically 2% from the measured one, and at worst 35% too low."}, "notes": ["The indices and the reflectance, at normal incidence, hold well below the gap and above the vibrations, and the polarisability is by Clausius and Mossotti's relation. A single permittivity is a mean over directions, and the single index and the reflectance follow from the mean electronic permittivity. The principal indices are listed lowest first, and the birefringence is their spread.", "Tensors have x along a and y in the plane of a and b, and a Born tensor is that of the atom at its site's listed position, with a row for each direction of the field. An element's sites are numbered in the structure's order.", "The structure's stability wasn't tested in HSE06.", "The values leave out spin–orbit coupling.", "The remaining notes are on the crystal's structure and ground state.", "In a wide-gap oxide of Ti, V, Nb, Ta, Mo or W, the gap in r²SCAN is typically 0 to 15% below the measured edge of absorption, by our tests."], "structure": {"cell": {"a": 5.115, "b": 5.459, "c": 5.305, "beta": 96.47}, "sites": [["Y", "2e", 0, 0.2339, 0.25], ["Ta", "2f", 0.5, 0.6947, 0.25], ["O", "4g", 0.2513, 0.0841, 0.5994], ["O", "4g", 0.2683, 0.4367, 0.9925]], "relaxed_in": "r²SCAN", "starting_structure": "a measured one from the Crystallography Open Database"}, "values": {"electronic_permittivity": 4.08, "refractive_index": 2.02, "principal_refractive_indices": [1.988, 1.999, 2.072], "birefringence": 0.084, "reflectance_below_the_gap": 0.114, "electronic_polarisability_Å3_per_formula_unit": 8.9, "electronic_permittivity_tensor": [[4.2, 0, 0.15], [0, 4.0, 0], [0.15, 0, 4.05]], "born_charges_e": [{"site": "Y", "mean": 4.12, "tensor": [[4.54, 0, 0.15], [0, 3.81, 0], [0.17, 0, 4.02]]}, {"site": "Ta", "mean": 5.51, "tensor": [[5.56, 0, 0.39], [0, 5.52, 0], [0.47, 0, 5.45]]}, {"site": "O1", "mean": -2.43, "tensor": [[-2.56, -1.05, -0.83], [-1.12, -2.57, -0.34], [-0.91, -0.32, -2.15]]}, {"site": "O2", "mean": -2.39, "tensor": [[-2.5, 0.08, 0.56], [0.01, -2.09, -0.53], [0.59, -0.51, -2.59]]}]}, "ground_state": {"method": "r²SCAN", "program": "dft", "energy_above_hull_meV_per_atom": 0, "magnetic_order": "none"}, "run_times": {"this_property": ["HSE06 single point (12 atoms, 3×3×3 k-mesh): 21 s on 16 vCPUs (AMD EPYC).", "HSE06 DFPT permittivity and Born charges with their ground state (12 atoms, 3×3×3 k-mesh, 4×4×4 k-mesh for the field's response in a reduced basis, 3×3×3 k-mesh for the exact exchange in that response): 18 min on 16 vCPUs (AMD EPYC).", "Together these used 5.0 vCPU-hours."]}}